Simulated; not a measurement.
{"formula": "C20H24CdCl2N4O10", "space_group": "P-1", "property": "spin–orbit splittings at the band edges", "method": {"name": "r²SCAN with spin–orbit coupling", "program": "dft", "known_error": "In our tests on 11 semiconductors with no atom heavier than tellurium, r²SCAN's split-off energies were typically 5% under the measured ones (in Carrier and Wei, arXiv:cond-mat/0403409), while its gaps are usually too narrow, and its spin splittings have had only one test against measurement (Sakano et al., arXiv:1205.3005)."}, "notes": ["The bands, and so the gap, were made self-consistent with spin–orbit coupling, with no atom moved.", "The crystal has an inversion, which with time reversal keeps every level twofold, so no band's spins are split.", "Coordinates of k are in the reciprocal axes of the conventional cell.", "The remaining notes are on the crystal's structure and ground state.", "In a crystal of molecules, the gap in r²SCAN+rVV10 was typically 35 to 45% narrower than by G₀W₀ in our tests."], "values": {"r²SCAN_gap_without_the_coupling_eV": 2.06, "r²SCAN_gap_with_the_coupling_eV": 2.06, "valence_top_at": "zone-boundary point k = (0, 0, 0.5)", "conduction_bottom_at": "Γ", "valence_spin_splitting_meV": 0, "valence_spin_splitting_coefficient_α_eV_Å": 0, "conduction_spin_splitting_meV": 0, "conduction_spin_splitting_coefficient_α_eV_Å": 0}, "structure": {"cell": {"a": 6.998, "b": 9.335, "c": 9.578, "alpha": 79.94, "beta": 82.43, "gamma": 70.52}, "sites": [["N", "2i", 0.044, 0.1962, 0.0895], ["N", "2i", 0.2738, 0.1955, 0.455], ["H", "2i", -0.0122, 0.1688, 0.4648], ["H", "2i", 0.0427, 0.5631, 0.2198], ["H", "2i", 0.145, 0.0504, 0.5974], ["H", "2i", 0.0552, 0.3655, 0.5531], ["H", "2i", 0.1985, 0.0079, 0.4187], ["H", "2i", 0.2803, 0.2773, 0.6436], ["H", "2i", 0.2503, 0.5371, 0.7118], ["H", "2i", 0.3259, 0.1842, 0.9857], ["H", "2i", 0.3368, 0.4205, 0.0672], ["H", "2i", 0.2816, 0.4105, 0.4854], ["H", "2i", 0.4317, 0.663, 0.6237], ["H", "2i", 0.4465, 0.0712, 0.303], ["Cd", "1a", 0, 0, 0], ["C", "2i", 0.0439, 0.4582, 0.1852], ["C", "2i", 0.115, 0.7303, 0.8262], ["C", "2i", 0.1192, 0.5976, 0.7764], ["C", "2i", 0.144, 0.099, 0.4853], ["C", "2i", 0.2017, 0.249, 0.0533], ["C", "2i", 0.2076, 0.3803, 0.0993], ["C", "2i", 0.2206, 0.3204, 0.539], ["C", "2i", 0.281, 0.8023, 0.7902], ["C", "2i", 0.4304, 0.7544, 0.6792], ["C", "2i", 0.4295, 0.1672, 0.3586], ["O", "2i", 0.1054, 0.812, 0.2117], ["O", "2i", 0.2775, 0.9083, 0.8578], ["O", "2i", 0.3348, 0.6517, 0.3776], ["O", "2i", 0.4192, 0.8535, 0.2221], ["O", "2i", 0.4145, 0.6341, 0.1317], ["Cl", "2i", 0.3217, 0.7367, 0.2355]], "relaxed_in": "r²SCAN+rVV10", "starting_structure": "a measured one from the Crystallography Open Database"}, "ground_state": {"method": "r²SCAN+rVV10", "program": "dft", "energy_above_hull_meV_per_atom": 494, "magnetic_order": "none"}, "notes_on_the_results": {"notes": ["Without the coupling, neither edge is a threefold level that lies clear of the other bands, so no split-off energy is given.", "The remaining notes are on the crystal's structure and ground state.", "Its volume ends 8% smaller than in the measured structure from which it began. The calculation leaves out thermal and zero-point expansion."]}, "run_times": {"this_property": ["r²SCAN single point, 2 runs (61 atoms): 7 s (18 k-points) and 14 s (72 k-points) on 16 vCPUs.", "r²SCAN single point with band energies, 2 runs (61 atoms, 18 k-points): 12 s (bands at 14 k-points) and 28 s (bands at 77 k-points) on 16 vCPUs (Intel Xeon).", "r²SCAN+SOC single point with band energies (61 atoms, 18 k-points, with a search for the band edges over many further k-points): 44 s on 16 vCPUs (Intel Xeon).", "Together these used 28 vCPU-minutes."]}}